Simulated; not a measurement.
{"formula": "Ba2CaWO6", "space_group": "R-3", "property": "Bader charges", "method": {"name": "r²SCAN, with Bader's analysis of the density", "program": "our DFT code", "known_error": "In our tests on over 100 crystals, our DFT code's and VASP's mean charges of an element differed by 0.01 e in the median, and by about 0.3 e at most, in perchlorates, where our DFT code's match a calculation with all the electrons."}, "notes": ["A Bader charge is not an oxidation state: in a salt it's usually smaller, and in an alloy it also counts how the atoms share the space.", "Our own script averages the atoms' charges, and gives any maximum of the density on a bond between two like atoms of a non-metal or metalloid to those atoms.", "The values leave out spin–orbit coupling.", "The remaining notes are on the crystal's structure and ground state.", "In a wide-gap oxide of Ti, V, Nb, Ta, Mo or W, the gap in r²SCAN is typically 0 to 15% below the measured edge of absorption, by our tests."], "values": {"mean_charges_e": {"Ba": 1.6, "Ca": 1.57, "W": 3.13, "O": -1.32}, "mean_basin_volumes_Å3": {"Ba": 22.9, "Ca": 10.9, "W": 8.4, "O": 13.9}}, "structure": {"cell": {"a": 5.952, "c": 14.505}, "sites": [["Ba", "6c", 0, 0, 0.2502], ["Ca", "3a", 0, 0, 0], ["W", "3b", 0, 0, 0.5], ["O", "18f", 0.03, 0.4844, 0.2432]], "relaxed_in": "r²SCAN", "starting_structure": "a calculated one from the Alexandria database"}, "ground_state": {"method": "r²SCAN", "program": "our DFT code", "energy_above_hull_meV_per_atom": 0, "magnetic_order": "none"}, "run_times": {"this_property": ["Our DFT code, r²SCAN single point with Bader charges (10 atoms, 7×7×7 k-mesh): 18 s on 4 vCPUs (AMD EPYC)."]}}